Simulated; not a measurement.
{"formula": "Fr2Mg2S3", "space_group": "C2/m", "property": "refractive index and optical absorption", "method": {"name": "r²SCAN+rVV10 by independent particles, moved to HSE06's gap, without excitons, local fields, phonons or spin–orbit coupling", "program": "dft", "known_error": "In our tests on 54 crystals with direct gaps over 1.2 eV, it missed the refractive index measured below the gap by 3% on average, while Abbe numbers were about a quarter too high, and absorption near the edge was often only half the measured."}, "notes": ["The onsets share the error of HSE06's gap. In our tests on 150 semiconductors to which it gave 1 to 4 eV, HSE06 missed the measured gap by 0.3 eV on average, and was up to about 1 eV too narrow in ionic ones.", "The remaining notes are on the crystal's structure and ground state.", "Nearly all the compounds of Fr from which the hull is built are copies of like elements' compounds, so a missing competing phase is likelier than usual.", "The gap in r²SCAN+rVV10 is typically 20 to 30% too narrow, by our tests."], "values": {"refractive_index_at_long_wavelengths": 1.98, "electronic_permittivity": 3.94, "refractive_index_at_589_nm": 2.05, "refractive_index_at_589_nm_by_polarisation": {"at 23° from a": 2.03, "along b": 2.04, "at 11° from c": 2.07}, "birefringence_at_long_wavelengths": 0.032, "birefringence_at_589_nm": 0.035, "abbe_number": 21, "onset_of_direct_absorption_at_1_per_μm_eV": 3.7, "onset_above_band_gap_eV": 0.58, "onset_of_direct_absorption_at_10_per_μm_eV": 4.5, "direct_absorption_at_589_nm_per_μm": 0, "efficiency_of_an_ideal_solar_cell_0.5_μm_thick_by_direct_absorption_percent": 1.4}, "structure": {"cell": {"a": 13.7, "b": 4.182, "c": 8.826, "beta": 123.63}, "sites": [["Fr", "4i", 0.4257, 0, 0.6437], ["Mg", "4i", 0.1923, 0, 0.0645], ["S", "2a", 0, 0, 0], ["S", "4i", 0.1953, 0, 0.7833]], "relaxed_in": "r²SCAN+rVV10", "starting_structure": "a guess, made by putting other elements into another crystal's structure, with its cell estimated from like compounds, by learned potentials and a fit to DFT's volumes"}, "ground_state": {"method": "r²SCAN+rVV10", "program": "dft", "energy_above_hull_meV_per_atom": 23, "magnetic_order": "none"}, "notes_on_the_results": {"notes": ["Every transition is moved up by 0.47 eV, which makes the least direct gap 3.15 eV, as in HSE06. The band gap in HSE06 is 3.12 eV, and without phonons nothing is absorbed between the two.", "The transition across r²SCAN+rVV10's least direct gap, at Γ, is weak: its Kane energy 2|p|²/m is 0.82 eV, as a mean over polarisations. The first transition at that point whose mean Kane energy is 1 eV or more lies 0.54 eV higher.", "Direct absorption that is under 1 per μm, but can still matter in a thick piece, begins at the least direct gap of 3.15 eV.", "Some polarisation reaches 1 per μm at 3.22 eV, and at 3.96 eV all of them do, a spread of 0.74 eV. The first polarisation lies along b and the last at 23° from a, 90° apart.", "Up to 10 eV, the mean ε₂, smoothed by 0.1 eV, has a peak of 6.0 at 6.9 eV.", "Sunlight (AM1.5G) offers 1.3 mA/cm² above the band gap of 3.12 eV, of which a film 500 nm thick on a mirror, with no reflection at its front, absorbs 0.5. With only the radiative loss of a perfect absorber with that gap, a film's efficiency would be 1.4%."]}, "run_times": {"this_property": ["HSE06 single point with band energies (7 atoms, 54 k-points, bands at 2 k-points): 34 s on 16 vCPUs (Intel Xeon).", "r²SCAN+rVV10 single point with independent-particle optics, 2 runs (7 atoms, 80 k-points): 34 s (1 k-point for the optics, 17 empty bands) and 5.0 min (38 empty bands, k·p interpolation between the k-points) on 4 vCPUs (Intel Xeon).", "Together these used 31 vCPU-minutes."]}}